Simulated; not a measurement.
{"formula": "MgCu2Zn4", "space_group": "I4/mmm", "property": "orbital make-up of the electronic states", "method": {"name": "r²SCAN, with Löwdin's projections of the states", "program": "our DFT code", "known_error": "In our tests on 61 crystals, our DFT code and VASP agreed within 0.05 eV on a centre and 1 point on a share nine times in ten, but another choice of orbitals often changes a share by 10 to 60% of itself, and typically moves a centre by 0.1 eV, or by 0.3 for an early metal's d and 0.7 for a metal's p."}, "notes": ["Our DFT code projects the states on free atoms' orbitals, made orthogonal by Löwdin's method, and our own script averages over energy, so counts and shares are approximate.", "A shell's centre is the mean energy of the middle 80% of its filled states, over all its element's atoms, and its marks are the means around their 10% and 90% points. Its count includes its share of the bonds, so a formally empty shell has one too.", "In our tests against measurement (in arXiv:1505.05245 and arXiv:2007.11150), r²SCAN put the d states of Zn and Cd 1.6 to 3.2 eV too high.", "Energies are from the Fermi level, and states are counted down to −12 eV, or −17 for Zn 3d. A shell may have gaps between its marks, so its centre is a mean and needn't be a level. Weight in a distant band can pull a mark far out, and the centre too.", "Densities of states are of both spins, and are converged to about 5%, except beside narrow peaks and in dips. Those at the Fermi level are averaged over about 0.1 eV, so beside a steep edge they take in its tail."], "caution": "Some of these results are doubtful; see the notes after them.", "structure": {"cell": {"a": 6.366, "c": 4.902}, "sites": [["Mg", "2a", 0, 0, 0], ["Cu", "4d", 0, 0.5, 0.25], ["Zn", "8h", 0.3044, 0.3044, 0]], "relaxed_in": "r²SCAN", "starting_structure": "a calculated one from the Alexandria database"}, "values": {"filled_shells": {"Cu 3d": {"electrons_per_atom": 9.8, "centre_eV": -3.35, "lower_mark_eV": -4.4, "upper_mark_eV": -2.4}, "Zn 3d": {"electrons_per_atom": 10.0, "centre_eV": -7.76, "lower_mark_eV": -8.2, "upper_mark_eV": -7.2}}, "states_at_the_fermi_level_per_eV_per_atom": 0.3, "mean_states_per_eV_per_atom_in_ranges_from_the_fermi_level": {"−1.5 to 0 eV": 0.31, "−0.3 to 0 eV": 0.3, "0 to 0.3 eV": 0.29, "0 to 1.5 eV": 0.22}, "shares_at_the_fermi_level_percent": {"Cu 3d": 8, "Zn 3d": 1, "the rest": 91}, "states_at_the_fermi_level_per_eV_per_atom_of_its_element": {"Cu 3d": 0.081, "Zn 3d": 0.006}}, "ground_state": {"method": "r²SCAN", "program": "our DFT code", "energy_above_hull_meV_per_atom": 82, "magnetic_order": "none"}, "notes_on_the_results": {"notes": ["Within 1.5 eV of the Fermi level the density of states, per eV and atom and averaged over about 0.1 eV, is highest (0.35) at −1.20 eV. Within 1.5 eV of the Fermi level it is lowest (0.18) at +0.95 eV.", "The rest of the states lies in shells that aren't named, such as most elements' outer s, or in no orbital, as between the atoms. At the Fermi level it is so large that the named shells are a poor description. Most metals' empty p shells aren't projected on, so their neighbours' counts and shares take in part of that weight."]}, "run_times": {"this_property": ["Our DFT code, r²SCAN single point with density of states (7 atoms, 9×9×9 k-mesh, 17×17×17 k-mesh for the density of states): 12 s on 16 vCPUs (AMD EPYC)."]}}